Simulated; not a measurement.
{"subject": "A step of wet etching: the Si–Ge bond of SiH₃–GeH₃, attacked in water by water, with 3 further water molecules", "context": "The cluster is a free molecule that stands for one site of SiGe, with no lattice to hold it. The etchant is met in rinses and every aqueous bath. Clusters and etchants are crossed systematically, so this needn't be a workable etch, and one step's rate isn't a film's etch rate.", "cluster_smiles": "[SiH3:1][GeH3:2]", "etchant_smiles": "[OH2:3]", "numbered_atoms": "1 is the centre, 2 leaves it, and 3 or an atom like it attacks. Protons on N, O, S and halogens are free to move, so the names are of the starting forms.", "total_charge": 0, "method": {"search": "A learned potential (OrbMol-v2), with a correction for the solvent that we fitted to DFT, searched at random for the complexes, intermediates and saddles, with protons passing directly or by way of the other molecules. It kept only paths on which the named etchant breaks the named bond, though a water may bind the centre too, and which leave the cluster's other bonds whole. So an attack by another of the molecules, on another bond or on a capping group may be faster. Most of that search ran on a quicker network that we taught to copy the potential, which then refined the lowest. All structures are closed shells, so no path by way of radicals, or of the solid's own electrons and holes, was searched.", "structures_and_vibrations": "B3LYP-D4 in PySCF, in a C-PCM continuum of water with SMD's radii (but at least 2 Å for metals), then converged the lowest candidates, followed each saddle downhill to both its ends by relaxations in short steps, and gave the vibrations, by differences of its forces. Its basis is def2-SVP on H to F, and def2-TZVP on heavier atoms without the main groups' f functions, with diffuse functions on N, chalcogens and halogens. Every structure, vibration and energy here is from DFT or beyond. ", "energies": "Final energies are single points by PySCF, in the def2-TZVPD basis with density fitting, in SMD's continuum of water at 25 °C, with SMD18's radii for Br and I and at least 2 Å for each metal. Elements past Kr have def2's scalar-relativistic core potentials, and there is no other relativity, no spin–orbit coupling and no counterpoise correction. The second continuum is C-PCM, with 1.2 times the van der Waals radii (1.32 Å for H, and at least 2.4 Å for metals) and no surface tensions. The values in a vacuum are on the same structures. There most ions with two or more negative charges don't bind their last electrons, which only the basis holds in. CCSD(T) is a composite estimate of its basis limit in a vacuum, with ωB97M-V's solvation energy added: Hartree–Fock in quadruple zeta, MP2's correlation extrapolated from triple and quadruple zeta (both by PySCF), and Psi4's DLPNO-CCSD(T) less its local MP2 in triple zeta, with its normal cut-offs, but for a tight one on pairs and looser ones on triples. The bases are jun-cc-pV(n+d)Z for H, B to F and Al to Cl, cc-pwCVnZ for the d block, and aug-cc-pwCVnZ less its highest diffuse shell for the heavier p block, with core potentials from Cu on. The d block's outer cores and the heavier p block's d shells are correlated, and other cores are frozen. On 14 small reactions of ours, the local approximation was 0.014 eV (0.6% of their mean size) from canonical CCSD(T) on average, and at most 0.04 eV (3%), and bound every complex a little too weakly.", "charges_and_bond_orders": "Charges, Wiberg's bond orders (both in intrinsic atomic orbitals) and frontier levels are ωB97M-V's in SMD. Atoms are numbered by their lines in that point's own structure, and angles are in degrees.", "free_energies": "A free energy adds to each method's energy the zero-point and thermal terms of a rigid rotor and harmonic oscillator, with Grimme's free-rotor entropy for soft modes, at 1 mol/L. Each state is the lowest arrangement that was found for it, with no symmetry number or entropy of conformers, so values are for one bond. Changes of conformer and of hydrogen bonds, the moves of protons away from an intermediate's centre or within the reactants' and products' complexes, and a metal's uptake of water are all taken to be fast.", "barriers_and_rates": "The barrier is the largest rise in free energy along the path, from the separate reactants, their complex, or any intermediate that is reached before that rise's top. B3LYP-D4, with estimated thermal terms, judges which minima off the path are so reached. But where such a minimum seemed deep enough to raise the barrier, and its way in lay within about 30 kJ/mol of that top, ωB97M-V at 25 °C settles it for all methods. Every method's barrier is along the path that is lowest by ωB97M-V, which needn't be its own lowest. Rates are Eyring's, with no tunnelling or recrossing. The continuum is that of pure water at 25 °C at every temperature, which is a rough stand-in for a hot or concentrated bath, and its own entropy is counted in the energy. Bringing molecules together costs a gas's entropy here, so a barrier from the separate reactants probably grows too fast with temperature, by roughly 15 kJ/mol in 100 K, and these rates give no reliable activation energy."}, "known_errors": "These calculations missed their check against measurements, in every method. On 31 measured rates of molecules in water, ωB97M-V's barriers are 13 kJ/mol (17%) off on average, which is over a hundredfold in rate. It orders 49 of 53 clearly different pairs of molecules' rates rightly, but its differences are about as far off as the measured ones are large. Against 19 etch rates of Si, Ge and their compounds, each taken as one site's barrier, it's 27 kJ/mol (30%) off, and orders only 16 of 21 clear pairs rightly, so it doesn't predict selectivities. Its 22 activation energies are 30 kJ/mol (51%) too low on average. No molecule tested an oxidation, fluoride's attack on Si, or any bond of Si or Ge but Si–O, and nothing tested HfO₂, ZrO₂, a low-k film or any III–V compound but AlN. For bonds of Ge, ωB97M-V rightly makes SiGe slower than Si in TMAH, but with a barrier 40 kJ/mol (46%) too high. That of Ge in H₂O₂ is 57 (83%) too high, which wrongly makes it slower than Si there, though it really etches far faster. In our own tests, three new searches in place of the one, with an earlier and less thorough way of following them up, moved 102 barriers by 4 kJ/mol (6%) on average, 13 of them by over 10, and by at most 26. Converging and vibrating the structures again in a triple-zeta basis on every atom moved 21 smaller cases' barriers by 1.2 kJ/mol (1.4%) on average, and by at most 4. The forces leave out the grid's response. Adding it, on a finer grid, moved 34 structures' free energies by 0.3 kJ/mol on average (0.4% of a typical barrier), and by at most 3.", "separate_reactants": {"about": "The zero of every level is the cluster alone at 1 mol/L, and the etchant together with its waters at 13.8 mol/L, which is pure water's 55.3 shared among such clusters, each in the continuum.", "cluster": {"centre": "Si1", "centre's_charge": 0.43, "centre's_neighbours": [{"atoms": "Si1–Ge2", "group": "GeH₃, which leaves", "length_ang": 2.39, "bond_order": 1.01, "charge": 0.23}, {"atoms": "Si1–H3", "group": "H", "length_ang": 1.486, "bond_order": 0.96, "charge": -0.13, "angle_from_the_leaving_atom": 110}, {"atoms": "Si1–H4", "group": "H", "length_ang": 1.486, "bond_order": 0.96, "charge": -0.13, "angle_from_the_leaving_atom": 110}, {"atoms": "Si1–H5", "group": "H", "length_ang": 1.486, "bond_order": 0.96, "charge": -0.13, "angle_from_the_leaving_atom": 110}], "highest_filled_eV": -10.049, "lowest_empty_eV": 1.314}, "etchant_with_its_waters": {"molecules": "4 H₂O", "highest_filled_eV": -11.552}}, "mechanism": "direct: no adduct of the new group was found to lie on the path", "lowest_path_found": [{"point": "the reactants' complex", "molecules": "GeSiH₆ + 4 H₂O", "free_energy_at_25_C_kJ_per_mol": {"ωB97M-V": 21.3, "PBE0-D3(BJ)": 20.0, "r²SCAN-D4": 21.0, "LC-ωPBE-D3(BJ)": 20.5, "CCSD(T)": 23.3, "ωB97M-V in C-PCM": 31.1}, "energy_without_thermal_terms_by_ωB97M-V_kJ_per_mol": -17.0, "centre": "Si1", "centre's_charge": 0.43, "centre's_neighbours": [{"atoms": "Si1–Ge2", "group": "GeH₃, which leaves", "length_ang": 2.391, "bond_order": 1.01, "charge": 0.22}, {"atoms": "Si1–H7", "group": "H", "length_ang": 1.483, "bond_order": 0.96, "charge": -0.13, "angle_from_the_leaving_atom": 111}, {"atoms": "Si1–H8", "group": "H", "length_ang": 1.487, "bond_order": 0.96, "charge": -0.13, "angle_from_the_leaving_atom": 110}, {"atoms": "Si1–H9", "group": "H", "length_ang": 1.486, "bond_order": 0.96, "charge": -0.13, "angle_from_the_leaving_atom": 110}]}, {"point": "saddle 1", "what": "Between the two ends of its descents, Si1–O5 forms, Si1–Ge2 breaks, H14 moves from O4 to O3 and H15 moves from O5 to O4.", "unstable_mode_per_cm": "390i", "that_mode_mostly_changes": ["O4–H14", "O3–H14"], "free_energy_at_25_C_kJ_per_mol": {"ωB97M-V": 107.8, "PBE0-D3(BJ)": 100.8, "r²SCAN-D4": 96.5, "LC-ωPBE-D3(BJ)": 117.9, "CCSD(T)": 121.2, "ωB97M-V in C-PCM": 116.7}, "energy_without_thermal_terms_by_ωB97M-V_kJ_per_mol": 75.7, "centre": "Si1", "centre's_charge": 0.82, "centre's_neighbours": [{"atoms": "Si1–Ge2", "group": "GeH₃, which leaves", "length_ang": 2.828, "bond_order": 0.5, "charge": -0.17}, {"atoms": "Si1–O5", "group": "OH", "length_ang": 1.772, "bond_order": 0.51, "charge": -0.89, "hydrogen_bonds_accepted": 1, "angle_from_the_leaving_atom": 172}, {"atoms": "Si1–H7", "group": "H", "length_ang": 1.478, "bond_order": 0.91, "charge": -0.18, "angle_from_the_leaving_atom": 80}, {"atoms": "Si1–H8", "group": "H", "length_ang": 1.48, "bond_order": 0.91, "charge": -0.17, "angle_from_the_leaving_atom": 87}, {"atoms": "Si1–H9", "group": "H", "length_ang": 1.482, "bond_order": 0.9, "charge": -0.19, "angle_from_the_leaving_atom": 81}], "other_changing_bonds": [{"atoms": "O3–H14", "length_ang": 1.163, "bond_order": 0.46}, {"atoms": "O4–H14", "length_ang": 1.26, "bond_order": 0.38}, {"atoms": "O4–H15", "length_ang": 1.022, "bond_order": 0.66}, {"atoms": "O5–H15", "length_ang": 1.564, "bond_order": 0.17}]}, {"point": "intermediate 1", "what": "an intermediate with the bond broken and a new group on the centre", "molecules": "SiH₄O + GeH₃⁻ + H₃O⁺ + 2 H₂O", "free_energy_at_25_C_kJ_per_mol": {"ωB97M-V": 93.0, "PBE0-D3(BJ)": 91.7, "r²SCAN-D4": 84.9, "LC-ωPBE-D3(BJ)": 111.6, "CCSD(T)": 100.9, "ωB97M-V in C-PCM": 104.1}, "energy_without_thermal_terms_by_ωB97M-V_kJ_per_mol": 55.0, "centre": "Si1", "centre's_charge": 1.03, "centre's_neighbours": [{"atoms": "Si1–Ge2", "group": "GeH₃, which leaves", "length_ang": 4.458, "bond_order": 0, "charge": -0.34}, {"atoms": "Si1–O6", "group": "OH", "length_ang": 1.666, "bond_order": 0.73, "charge": -0.88, "hydrogen_bonds_accepted": 1, "angle_from_the_leaving_atom": 36}, {"atoms": "Si1–H7", "group": "H", "length_ang": 1.48, "bond_order": 0.94, "charge": -0.16, "angle_from_the_leaving_atom": 140}, {"atoms": "Si1–H8", "group": "H", "length_ang": 1.484, "bond_order": 0.91, "charge": -0.19, "angle_from_the_leaving_atom": 85}, {"atoms": "Si1–H9", "group": "H", "length_ang": 1.483, "bond_order": 0.91, "charge": -0.18, "angle_from_the_leaving_atom": 98}]}, {"point": "saddle 2", "what": "Between the two ends of its descents, H16 moves from O5 to Ge2 and H17 moves from O4 to O5.", "unstable_mode_per_cm": "1266i", "that_mode_mostly_changes": ["O5–H16", "Ge2–H16"], "free_energy_at_25_C_kJ_per_mol": {"ωB97M-V": 90.2, "PBE0-D3(BJ)": 83.4, "r²SCAN-D4": 71.5, "LC-ωPBE-D3(BJ)": 99.8, "CCSD(T)": 99.1, "ωB97M-V in C-PCM": 96.3}, "energy_without_thermal_terms_by_ωB97M-V_kJ_per_mol": 72.6, "note": "By ωB97M-V, with the thermal terms, it lies under a neighbouring minimum, and so is no barrier from that side.", "centre": "Si1", "centre's_charge": 1.01, "centre's_neighbours": [{"atoms": "Si1–Ge2", "group": "GeH₃, which leaves", "length_ang": 4.162, "bond_order": 0, "charge": -0.11}, {"atoms": "Si1–O5", "group": "OH", "length_ang": 1.647, "bond_order": 0.79, "charge": -0.94, "hydrogen_bonds_accepted": 1, "angle_from_the_leaving_atom": 40}, {"atoms": "Si1–H7", "group": "H", "length_ang": 1.487, "bond_order": 0.9, "charge": -0.19, "angle_from_the_leaving_atom": 126}, {"atoms": "Si1–H8", "group": "H", "length_ang": 1.487, "bond_order": 0.91, "charge": -0.19, "angle_from_the_leaving_atom": 70}, {"atoms": "Si1–H9", "group": "H", "length_ang": 1.489, "bond_order": 0.91, "charge": -0.19, "angle_from_the_leaving_atom": 124}], "other_changing_bonds": [{"atoms": "Ge2–H16", "length_ang": 1.859, "bond_order": 0.53}, {"atoms": "O4–H17", "length_ang": 1.076, "bond_order": 0.57}, {"atoms": "O5–H16", "length_ang": 1.231, "bond_order": 0.39}, {"atoms": "O5–H17", "length_ang": 1.396, "bond_order": 0.27}], "other_imaginary_modes_counted_as_real_per_cm": ["6i"]}, {"point": "the products' complex", "molecules": "SiH₄O + GeH₄ + 3 H₂O", "free_energy_at_25_C_kJ_per_mol": {"ωB97M-V": -42.0, "PBE0-D3(BJ)": -27.5, "r²SCAN-D4": -38.1, "LC-ωPBE-D3(BJ)": -36.2, "CCSD(T)": -36.5, "ωB97M-V in C-PCM": -40.3}, "energy_without_thermal_terms_by_ωB97M-V_kJ_per_mol": -72.4, "centre": "Si1", "centre's_charge": 1.03, "centre's_neighbours": [{"atoms": "Si1–Ge2", "group": "GeH₄, which leaves", "length_ang": 4.256, "bond_order": 0, "charge": 0.38}, {"atoms": "Si1–O5", "group": "OH", "length_ang": 1.653, "bond_order": 0.76, "charge": -0.91, "hydrogen_bonds_accepted": 1}, {"atoms": "Si1–H7", "group": "H", "length_ang": 1.484, "bond_order": 0.91, "charge": -0.19}, {"atoms": "Si1–H8", "group": "H", "length_ang": 1.486, "bond_order": 0.91, "charge": -0.18}, {"atoms": "Si1–H9", "group": "H", "length_ang": 1.481, "bond_order": 0.93, "charge": -0.17}]}], "barrier": {"at_25_C_kJ_per_mol": {"ωB97M-V": 107.8, "PBE0-D3(BJ)": 100.8, "r²SCAN-D4": 96.5, "LC-ωPBE-D3(BJ)": 117.9, "CCSD(T)": 121.2, "ωB97M-V in C-PCM": 116.7}, "range_over_the_methods_kJ_per_mol": 24.7, "that_range_as_percent_of_ωB97M-V's_barrier": 23, "by_ωB97M-V_it_runs": "from the separate reactants to saddle 1", "its_parts_by_ωB97M-V_kJ_per_mol": {"energy_in_a_vacuum": 141.5, "the_continuum": -65.7, "zero_point_energy": -6.3, "thermal_enthalpy": -0.7, "minus_T_times_entropy": 39.1}, "the_same_rise_by_the_structures'_B3LYP-D4_kJ_per_mol": 117.5}, "rates": [{"celsius": 25, "barrier_by_ωB97M-V_kJ_per_mol": 107.8, "log10_of_the_rate_per_second_in_pure_water": {"ωB97M-V": -6.1, "PBE0-D3(BJ)": -4.9, "r²SCAN-D4": -4.1, "LC-ωPBE-D3(BJ)": -7.9, "CCSD(T)": -8.4, "ωB97M-V in C-PCM": -7.7}}, {"celsius": 80, "barrier_by_ωB97M-V_kJ_per_mol": 115.9, "log10_of_the_rate_per_second_in_pure_water": {"ωB97M-V": -4.3, "PBE0-D3(BJ)": -3.2, "r²SCAN-D4": -2.6, "LC-ωPBE-D3(BJ)": -5.8, "CCSD(T)": -6.3, "ωB97M-V in C-PCM": -5.6}}, {"celsius": 160, "barrier_by_ωB97M-V_kJ_per_mol": 128.0, "log10_of_the_rate_per_second_in_pure_water": {"ωB97M-V": -2.5, "PBE0-D3(BJ)": -1.6, "r²SCAN-D4": -1.1, "LC-ωPBE-D3(BJ)": -3.7, "CCSD(T)": -4.1, "ωB97M-V in C-PCM": -3.6}}], "another_path": {"mechanism": "associative: the centre takes a new group, and the bond breaks afterwards", "points": ["the reactants' complex", {"point": "saddle 3", "what": "Between the two ends of its descents, Si1–O5 forms, H14 moves from O5 to O3 and H16 moves from O3 to O4.", "unstable_mode_per_cm": "344i", "that_mode_mostly_changes": ["O3–H16", "O4–H16"], "free_energy_at_25_C_kJ_per_mol": {"ωB97M-V": 110.8, "PBE0-D3(BJ)": 100.8, "r²SCAN-D4": 93.5, "LC-ωPBE-D3(BJ)": 115.2, "CCSD(T)": 121.7, "ωB97M-V in C-PCM": 114.1}, "energy_without_thermal_terms_by_ωB97M-V_kJ_per_mol": 73.8, "centre": "Si1", "centre's_charge": 0.71, "centre's_neighbours": [{"atoms": "Si1–Ge2", "group": "GeH₃, which leaves", "length_ang": 2.587, "bond_order": 0.71, "charge": -0.03}, {"atoms": "Si1–O5", "group": "OH", "length_ang": 1.868, "bond_order": 0.4, "charge": -0.85, "hydrogen_bonds_accepted": 2, "angle_from_the_leaving_atom": 177}, {"atoms": "Si1–H7", "group": "H", "length_ang": 1.489, "bond_order": 0.9, "charge": -0.19, "angle_from_the_leaving_atom": 89}, {"atoms": "Si1–H8", "group": "H", "length_ang": 1.489, "bond_order": 0.9, "charge": -0.19, "angle_from_the_leaving_atom": 89}, {"atoms": "Si1–H9", "group": "H", "length_ang": 1.488, "bond_order": 0.9, "charge": -0.19, "angle_from_the_leaving_atom": 89}], "other_changing_bonds": [{"atoms": "O3–H14", "length_ang": 1.026, "bond_order": 0.66}, {"atoms": "O3–H16", "length_ang": 1.286, "bond_order": 0.35}, {"atoms": "O4–H16", "length_ang": 1.145, "bond_order": 0.48}, {"atoms": "O5–H14", "length_ang": 1.558, "bond_order": 0.18}]}, {"point": "intermediate 2", "what": "an adduct", "molecules": "GeSiH₇O⁻ + H₃O⁺ + 2 H₂O", "free_energy_at_25_C_kJ_per_mol": {"ωB97M-V": 110.6, "PBE0-D3(BJ)": 101.5, "r²SCAN-D4": 94.6, "LC-ωPBE-D3(BJ)": 116.0, "CCSD(T)": 121.0, "ωB97M-V in C-PCM": 114.6}, "energy_without_thermal_terms_by_ωB97M-V_kJ_per_mol": 72.9, "centre": "Si1", "centre's_charge": 0.72, "centre's_neighbours": [{"atoms": "Si1–Ge2", "group": "GeH₃, which leaves", "length_ang": 2.596, "bond_order": 0.7, "charge": -0.04}, {"atoms": "Si1–O5", "group": "OH", "length_ang": 1.858, "bond_order": 0.41, "charge": -0.86, "hydrogen_bonds_accepted": 2, "angle_from_the_leaving_atom": 177}, {"atoms": "Si1–H7", "group": "H", "length_ang": 1.489, "bond_order": 0.9, "charge": -0.19, "angle_from_the_leaving_atom": 89}, {"atoms": "Si1–H8", "group": "H", "length_ang": 1.489, "bond_order": 0.9, "charge": -0.19, "angle_from_the_leaving_atom": 89}, {"atoms": "Si1–H9", "group": "H", "length_ang": 1.488, "bond_order": 0.9, "charge": -0.19, "angle_from_the_leaving_atom": 89}], "imaginary_modes_counted_as_real_per_cm": ["5i"]}, {"point": "held point 1", "what": "No lower saddle was found for this part, in which Si1–Ge2 breaks. In its place this is the structure relaxed with Si1–Ge2 held apart, from which DFT falls to the bonded side when it's let go.", "force_left_on_that_bond_eV_per_ang": 0.09, "free_energy_at_25_C_kJ_per_mol": {"ωB97M-V": 118.5, "PBE0-D3(BJ)": 123.9, "r²SCAN-D4": 116.0, "LC-ωPBE-D3(BJ)": 139.3, "CCSD(T)": 130.9, "ωB97M-V in C-PCM": 134.2}, "energy_without_thermal_terms_by_ωB97M-V_kJ_per_mol": 84.2, "centre": "Si1", "centre's_charge": 0.99, "centre's_neighbours": [{"atoms": "Si1–Ge2", "group": "GeH₃, which leaves", "length_ang": 3.907, "bond_order": 0.1, "charge": -0.44}, {"atoms": "Si1–O5", "group": "OH", "length_ang": 1.696, "bond_order": 0.67, "charge": -0.86, "hydrogen_bonds_accepted": 2, "angle_from_the_leaving_atom": 176}, {"atoms": "Si1–H7", "group": "H", "length_ang": 1.478, "bond_order": 0.92, "charge": -0.17, "angle_from_the_leaving_atom": 73}, {"atoms": "Si1–H8", "group": "H", "length_ang": 1.479, "bond_order": 0.92, "charge": -0.17, "angle_from_the_leaving_atom": 74}, {"atoms": "Si1–H9", "group": "H", "length_ang": 1.474, "bond_order": 0.94, "charge": -0.16, "angle_from_the_leaving_atom": 73}]}, "intermediate 1", "saddle 2", "the products' complex"], "barrier_at_25_C_kJ_per_mol": {"ωB97M-V": 118.5, "PBE0-D3(BJ)": 123.9, "r²SCAN-D4": 116.0, "LC-ωPBE-D3(BJ)": 139.3, "CCSD(T)": 130.9, "ωB97M-V in C-PCM": 134.2}}, "net_reaction": {"about": "That bond's reaction with the neutral reagent, between separate molecules in the continuum with no explicit water, each at 1 mol/L but for water, which is pure. Against eight measured equilibria, ωB97M-V's net reactions are 28 kJ/mol (109%) too favourable for the four in which HF replaces a borate's OH, and 6 (47%) off on average for the rest.", "smiles": "O + [SiH3][GeH3] >> O[SiH3] + [GeH4]", "free_energy_at_25_C_kJ_per_mol": {"ωB97M-V": -68.0, "PBE0-D3(BJ)": -51.5, "r²SCAN-D4": -63.0, "LC-ωPBE-D3(BJ)": -59.4, "CCSD(T)": -63.8, "ωB97M-V in C-PCM": -72.0}, "energy_without_thermal_terms_by_ωB97M-V_kJ_per_mol": -53.3}, "starts_in_the_search": 8168, "series": ["Si–GeH₃, with H or GeH₃ on the centre, in which what changes is the number of GeH₃ groups on the centre", "Si–GeH₃, with H or OH on the centre, in which what changes is the number of OH groups on the centre", "Si–GeH₃, with H or F on the centre, in which what changes is the number of F groups on the centre", "MH₃–M′H₃, in which what changes is the elements M and M′", "SiH₃–GeH₃ with each etchant"], "structures_ang": {"the separate cluster": ["Si -0.064 -1.006 -0.659", "Ge 0.063 0.990 0.649", "H -1.444 -1.201 -1.174", "H 0.865 -0.924 -1.816", "H 0.305 -2.189 0.162", "H -0.323 2.220 -0.197", "H 1.495 1.201 1.182", "H -0.896 0.911 1.854"], "the reactants' complex": ["Si -1.060 -1.735 0.890", "Ge -0.615 -2.316 -1.386", "O 1.890 0.596 -1.052", "O -0.663 1.589 -1.307", "O -0.690 2.293 1.343", "O 1.924 1.452 1.568", "H -0.082 -0.732 1.376", "H -0.960 -2.945 1.749", "H -2.430 -1.175 1.025", "H -1.170 -1.251 -2.354", "H 0.905 -2.435 -1.626", "H -1.267 -3.668 -1.742", "H 0.235 1.172 -1.301", "H 1.912 -0.372 -1.092", "H -1.266 0.877 -1.571", "H -0.780 2.075 0.381", "H 0.989 1.775 1.582", "H -0.799 3.254 1.398", "H 1.980 0.819 -0.092", "H 1.946 0.726 2.210"], "saddle 1": ["Si -0.015 -1.435 -0.690", "Ge -0.748 0.189 -2.886", "O 0.987 1.613 1.713", "O 1.003 -0.593 2.717", "O 0.516 -2.247 0.793", "O -1.207 2.006 0.383", "H 1.068 -0.430 -0.627", "H 0.107 -2.557 -1.647", "H -1.389 -1.076 -0.267", "H -1.039 1.672 -2.342", "H -2.066 0.074 -3.772", "H 0.241 0.636 -4.052", "H 0.132 1.743 1.174", "H 1.010 0.551 2.187", "H 0.830 -1.291 1.991", "H 1.725 1.682 1.083", "H 1.879 -0.784 3.090", "H -0.034 -2.993 1.082", "H -1.889 1.368 0.649", "H -1.108 1.871 -0.582"], "intermediate 1": ["Si 2.694 -0.931 -1.352", "Ge -1.062 -1.743 0.908", "O 0.062 1.621 2.049", "O -0.021 1.747 -0.514", "O -2.500 1.187 -0.872", "O 1.096 -0.493 -1.182", "H 3.323 0.122 -2.179", "H 3.364 -1.009 -0.031", "H 2.801 -2.247 -2.029", "H -0.994 -0.900 2.276", "H -2.509 -1.162 0.506", "H -1.646 -3.055 1.599", "H -0.270 0.716 2.230", "H 0.062 1.739 0.511", "H 0.957 1.641 2.424", "H -1.014 1.561 -0.710", "H -2.737 1.016 -1.798", "H -2.590 0.320 -0.422", "H 0.502 -1.056 -0.580", "H 0.483 0.925 -0.836"], "saddle 2": ["Si -0.577 2.377 -0.856", "Ge -2.577 -1.247 -0.416", "O 0.658 -2.492 1.055", "O 1.647 -0.477 -0.276", "O -0.331 0.765 -1.086", "O 2.778 1.203 1.379", "H -0.398 3.136 -2.122", "H -1.960 2.606 -0.362", "H 0.384 2.916 0.146", "H -3.319 -2.040 -1.557", "H -2.081 -2.478 0.452", "H -3.810 -0.813 0.462", "H -0.300 -2.513 0.860", "H 0.993 -3.352 0.754", "H 1.289 -1.272 0.245", "H -1.258 -0.007 -0.844", "H 0.798 0.071 -0.647", "H 2.124 0.136 0.373", "H 3.680 1.456 1.124", "H 2.262 2.024 1.316"], "the products' complex": ["Si 0.284 1.724 2.100", "Ge 0.877 -2.223 0.624", "O -2.331 0.534 -0.450", "O -0.950 -0.578 -2.528", "O -0.092 1.608 0.494", "O 1.335 0.691 -1.668", "H -0.112 0.498 2.836", "H -0.398 2.888 2.723", "H 1.750 1.915 2.182", "H 1.208 -2.664 -0.812", "H 1.048 -3.421 1.577", "H -0.572 -1.718 0.689", "H -2.657 -0.182 0.117", "H -1.920 0.080 -1.230", "H -1.192 -0.222 -3.396", "H -0.081 -0.157 -2.308", "H -0.974 1.225 0.213", "H 0.932 1.038 -0.837", "H 1.836 -1.097 1.048", "H 2.010 0.061 -1.374"], "saddle 3": ["Si -0.320 1.194 0.911", "Ge -2.028 1.882 2.728", "O -0.172 -0.397 -2.531", "O 0.640 -2.637 -2.083", "O 0.873 0.620 -0.406", "O 1.828 -1.845 0.035", "H 0.764 1.297 1.928", "H -0.681 2.417 0.142", "H -1.064 -0.079 0.713", "H -2.187 0.940 3.983", "H -3.540 2.036 2.306", "H -1.800 3.267 3.449", "H 0.227 -0.019 -3.331", "H 0.241 0.095 -1.731", "H 1.159 -2.443 -1.214", "H 0.220 -1.610 -2.363", "H -0.097 -3.231 -1.857", "H 1.577 1.259 -0.603", "H 1.565 -0.885 -0.070", "H 2.797 -1.862 -0.006"], "intermediate 2": ["Si -0.302 1.187 0.931", "Ge -2.033 1.898 2.731", "O -0.206 -0.363 -2.563", "O 0.678 -2.645 -2.087", "O 0.894 0.601 -0.364", "O 1.792 -1.855 -0.009", "H 0.764 1.309 1.963", "H -0.666 2.402 0.149", "H -1.048 -0.087 0.751", "H -2.195 0.977 4.003", "H -3.546 2.036 2.303", "H -1.821 3.296 3.434", "H 0.174 0.049 -3.355", "H 0.213 0.103 -1.772", "H 1.193 -2.407 -1.185", "H 0.256 -1.714 -2.378", "H -0.050 -3.254 -1.871", "H 1.608 1.232 -0.551", "H 1.533 -0.882 -0.084", "H 2.761 -1.883 -0.046"], "held point 1": ["Si -0.029 1.158 0.692", "Ge -2.544 2.376 3.422", "O -0.042 -0.533 -2.839", "O 0.933 -2.802 -2.417", "O 1.011 0.520 -0.487", "O 1.888 -2.109 -0.206", "H 0.745 1.370 1.933", "H -0.591 2.429 0.187", "H -1.052 0.107 0.836", "H -2.604 1.665 4.864", "H -4.137 2.297 3.215", "H -2.604 3.858 4.048", "H 0.324 -0.079 -3.615", "H 0.318 -0.056 -2.053", "H 1.369 -2.607 -1.479", "H 0.486 -1.884 -2.683", "H 0.228 -3.463 -2.297", "H 1.781 1.057 -0.740", "H 1.664 -1.147 -0.229", "H 2.856 -2.155 -0.154"]}, "run_times": ["search by a learned potential (OrbMol-v2) plus a model of solvation, 2 runs (12 to 20 atoms): 287 to 1,097 s each on 16 vCPUs (AMD EPYC, Intel Xeon).", "convergence of saddles, with the descents to their ends, by B3LYP-D4 in C-PCM water, in PySCF, 4 runs (20 atoms): 428 to 917 s each on 8 vCPUs (AMD EPYC, Intel Xeon).", "relaxation of the lowest candidates by B3LYP-D4 in C-PCM water, in PySCF, 4 runs (20 atoms): 160 to 400 s each on 8 vCPUs (AMD EPYC, Intel Xeon).", "vibrations by B3LYP-D4 in C-PCM water, in PySCF, 8 runs (20 atoms): 221 to 320 s each on 16 vCPUs (AMD EPYC, Intel Xeon).", "search by a learned potential (OrbMol-v2) plus a model of solvation, 4 runs (3 to 8 atoms): 10 to 20 s each on 4 vCPUs (AMD EPYC).", "relaxation of the lowest candidates by B3LYP-D4 in C-PCM water, in PySCF, 5 runs (3 to 12 atoms): 14 to 133 s each on 4 vCPUs (AMD EPYC).", "vibrations by B3LYP-D4 in C-PCM water, in PySCF, 5 runs (3 to 12 atoms): 7 to 235 s each on 4 vCPUs (AMD EPYC, Intel Xeon).", "def2-TZVPD single points in PySCF, in four functionals in SMD water, and in ωB97M-V also in C-PCM and a vacuum, 13 runs (3 to 20 atoms): 18 to 388 s each on 4 vCPUs (AMD EPYC, Intel Xeon)."]}